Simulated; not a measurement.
{"formula": "Ca5Pd2Sn", "space_group": "I4/mcm", "property": "electric field gradients and quadrupole couplings", "method": {"name": "r²SCAN", "program": "our DFT code", "known_error": "These runs use our DFT code's usual PAW data, as the ground state did."}, "notes": ["The gradients are for atoms at rest. Vzz is the tensor's principal value of largest size. A coupling is the size of eQVzz/h, for the isotope's tabulated quadrupole moment Q (Stone, IAEA, INDC(NDS)-0833, 2021). A site's number counts its element's sites in the structure's order.", "Spin–orbit coupling is left out, which can move the gradients at and beside Sn. In our tests it moved some heavy elements' by next to nothing, and Bi's in Bi₂Se₃ by over half.", "The gradients are those of the magnetic state, whose order, uneven filling of the orbitals or slight distortion can give a site a gradient or an asymmetry that the structure's symmetry forbids. Where it makes a site's atoms differ, the largest is given. An NQR line leaves out the hyperfine field of that order, which would split it."], "caution": "Some of these results are doubtful; see the notes after them.", "structure": {"cell": {"a": 7.878, "c": 14.424}, "sites": [["Ca", "4c", 0, 0, 0], ["Ca", "16l", 0.1699, 0.6699, 0.137], ["Pd", "8h", 0.3765, 0.8765, 0], ["Sn", "4a", 0, 0, 0.25]], "relaxed_in": "r²SCAN", "starting_structure": "a calculated one from the Alexandria database"}, "values": {"sites": {"Ca1": {"Vzz_1e21_V_per_m2": 1.79, "asymmetry": 0.0, "Vzz_axis": "along c", "isotope": "43Ca", "quadrupole_coupling_size_MHz": 1.76, "highest_NQR_line_MHz": 0.378}, "Ca2": {"Vzz_1e21_V_per_m2": 0.57, "asymmetry": 0.81, "Vzz_axis": "towards a neighbouring Pd", "isotope": "43Ca", "quadrupole_coupling_size_MHz": 0.564, "highest_NQR_line_MHz": 0.112}, "Pd": {"Vzz_1e21_V_per_m2": -7.21, "asymmetry": 0.04, "isotope": "105Pd", "quadrupole_coupling_size_MHz": 115, "highest_NQR_line_MHz": 34.5}, "Sn": {"Vzz_1e21_V_per_m2": 1.91, "asymmetry": 0.0}}}, "ground_state": {"method": "r²SCAN", "program": "our DFT code", "energy_above_hull_meV_per_atom": 6, "magnetic_order": "ferromagnetic", "kind_of_order_is_decided_in_this_method": false}, "notes_on_the_results": {"notes": ["The gradient at Pd is what is left of large parts that cancel. In our repeats of gradients over 0.3 × 10²¹ V/m² that passed our other checks, our DFT code's and VASP's sizes differed by over a quarter at 3 of 36 sites of Pd.", "At Pd and Sn, a coarser mesh of k-points may change the gradient by up to a quarter, or by 0.04 × 10²¹ V/m² where it is small.", "Where the asymmetry is near 1, Vzz's sign and axis say little.", "The remaining notes are on the crystal's structure and ground state.", "The magnetic order is undecided, since no order with opposed spins was tried. DFT often gives a metal weak moments that the real one lacks, so this one's may not be real."]}, "run_times": {"this_property": ["Our DFT code, r²SCAN single point with electric field gradients (16 atoms, 432 k-points, spin-polarised): 3.0 min on 16 vCPUs (Intel Xeon).", "Our DFT code, r²SCAN single point with electric field gradients on a coarser k-mesh as a check (16 atoms, 200 k-points, spin-polarised): 5.1 min on 4 vCPUs (Intel Xeon).", "Together these used 68 vCPU-minutes."]}}